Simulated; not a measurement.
{"formula": "Al2CrO5", "space_group": "Cmcm", "property": "magnetic ground state among collinear orders", "method": {"name": "r²SCAN+U (U = 1 eV on Cr)", "program": "dft", "known_error": "On oxides and halides with a U in our tests, it told rightly whether a magnet has a net moment or is an antiferromagnet in 158 of 184, missed measured ordered moments by 0.3 μB on average, and gave an order to 10 of 11 that really have none. Its competing phases and elements may have used any of our builds. Put on one zero, their energies agreed within 0.13 meV per atom in nine of ten, but about one magnetic run in fifty ended in another state."}, "notes": ["The moments are spins alone, and a site's is that within a sphere whose radius is about 0.4 of its atom's shortest bond.", "In our tests on oxides, the gap in r²SCAN with a U missed measured ones by 0.5 eV on average, and was about as often too wide as too narrow."], "caution": "Some of these results are doubtful; see the notes after them.", "structure": {"cell": {"a": 3.562, "b": 9.333, "c": 9.478}, "sites": [["Al", "8f", 0, 0.1403, 0.0596], ["Cr", "4c", 0, 0.816, 0.25], ["O", "4c", 0, 0.2383, 0.25], ["O", "8f", 0, 0.0476, 0.6163], ["O", "8f", 0, 0.3122, 0.5716]], "relaxed_in": "r²SCAN+U (U = 1 eV on Cr)", "starting_structure": "a calculated one from the Alexandria database"}, "values": {"magnetic_order": "antiferromagnetic", "kind_of_order_is_decided_in_this_method": true, "net_moment_μB_per_formula_unit": 0.0, "site_moments_μB": {"Cr": [1.63, -1.63]}, "list_of_orders": [{"order": "the ground state's order (spins opposed in all of the Cr–Cr pairs at 3.56 Å, half at 4.99 Å, half at 5.21 Å and none at 5.85 Å)", "energy_meV_per_magnetic_atom": -2.2}, {"order": "spins opposed in all of the Cr–Cr pairs at 3.56 Å, half at 4.99 Å, half at 5.21 Å and half at 5.85 Å", "energy_meV_per_magnetic_atom": -0.9}, {"order": "parallel spins", "energy_meV_per_magnetic_atom": 0}, {"order": "spins opposed in all of the Cr–Cr pairs at 3.56 Å, half at 4.99 Å, half at 5.21 Å and all at 5.85 Å", "energy_meV_per_magnetic_atom": 0.4}]}, "ground_state": {"method": "r²SCAN+U", "program": "dft", "energy_above_hull_meV_per_atom": 62}, "notes_on_the_results": {"notes": ["By their coarse meshes of k-points, the list's energies can be several meV off.", "Another structure of this formula, one from the Materials Project in space group C2/c, lies 12 meV per atom below the crystal.", "Spins are opposed in all of the Cr–Cr pairs at 3.56 Å and in half at 4.99 Å. The spins form (110) layers 1.2 to 2.1 Å apart, two up and two down.", "This is the lowest state found from 11 collinear starts. The list's distances and energies, per Cr, are from rougher runs with fewer k-points, on the structure relaxed from parallel spins. With the full k-points, and relaxed only where that promised a gain, this state lies 2.2 meV per Cr below parallel spins. Relaxing this order promised next to no gain, so its structure is the one to which the parallel start relaxed. The list leaves out further states, from +2.1 up.", "The electrons with a U may settle in several states, and this is the lowest that a search found in this cell."]}}